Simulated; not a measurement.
{"material": "amorphous Ti₀.₈La₀.₂O₁.₉ on GaN", "family": "amorphous insulators on GaN and silicon carbide", "design": {"channel": "GaN", "host": "Ti", "guest": "La", "share": 0.2, "nitrogen": 0}, "what": "one cell of amorphous Ti₀.₈La₀.₂O₁.₉", "formula": "La8Ti32O76", "method": "Quenched from the melt with the learned potential PET-MAD, which also gave the vibrations, and relaxed with its cell in r²SCAN (our DFT code). The gap with vibrations is from one snapshot, so its difference from the gap at rest is noisy. A gap is at Γ. It passes over one filled level for every 20 anions, and up to as many empty ones that are spread over fewer than ten atoms. The number of empty levels that are passed over is 2 in r²SCAN, 1 in HSE06, and in dielectric-dependent PBE0 1 at rest and 1 in the snapshot. So those four gaps may not all end on the same level. With 1 empty level passed over in each, and the same filled ones, the gaps would be 3.22, 4.38, 4.91 and 4.54 eV. Our DFT code is version 0.2.0, and VASP is version 6.6.1, in our patched build r10. PET-MAD gives forces in two ways, as the gradient of its energy and by a quicker direct prediction, which needn't agree with it. This cell was quenched with the gradient, and the glasses in the method's own check against measurements with the direct forces. The optical permittivity is from r²SCAN in VASP.", "check_against_measurements": {"summary": "Barriers for holes were compared with 18 photoemission values from three groups, mostly of simple oxides on GaN. A change of insulator within one group's values was 0.63 eV off, against 1.03 eV for predicting no change, but among the metal oxides alone it was hardly better than predicting no change. Barriers for electrons failed the same check (1.6 eV off, no better than no change), and oxynitrides, the interface's own dipole and the other properties are unchecked.", "properties": {"barrier for holes": {"bar": "missed, with an error in a change of 0.63 eV, where 0.5 was allowed and predicting no change gives 1.03", "least_change_taken_as_resolved": "0.65 eV"}}, "failed": {"barrier for electrons": "an error in a change of 1.63 eV, against a bar of 0.50 and 1.60 for predicting no change"}}, "known_limit": "Against 12 measured cases on GaN and SiC, ten of this method's conduction edges were within about 0.8 eV, as often high as low. MgO's was about 3 eV too low, and that of an oxide of Al and Ti 1.5 eV too high. So a change in the barrier for electrons between insulators was no better than predicting none.", "caveats": ["By our own rule, a cell is partly crystallised if its cations' strongest Bragg peak is over half a perfect crystal's. Glassy ones have 0.15 to 0.4 of it, and some lie between.", "The hybrid's gaps of these glasses can miss those of real films by about 2 eV either way. Silica's is 9.9 eV against a measured 8.9 (Afanas'ev and Stesmans, 2000), and MgO's barriers on GaN are 2.3 eV for holes and 0.1 for electrons, against a measured 1.2 and 2.8 (Supardan and colleagues, 2019)."], "quench_ps": 13.8, "partly_crystallised": false, "density_g_cm3": 4.06, "optical_permittivity_zz": 4.468, "gap_ev": {"r2scan": 3.234, "hse06": 4.382, "dielectric_dependent_pbe0": 4.907, "dielectric_dependent_pbe0_with_vibrations": 4.537}, "cations": {"La": {"anions_around": 7.375, "median_bond_angstrom": 2.514}, "Ti": {"anions_around": 5.281, "median_bond_angstrom": 1.919}}, "largest_force_left_ev_angstrom": 0.051, "structure_from_learned_potential": {"lattice_angstrom": [[11.672, 0.0, 0.0], [0.0, 11.672, 0.0], [0.0, 0.0, 11.672]], "sites_fractional": [["O", 0.0522, 0.7862, 0.6521], ["O", 0.8196, 0.2463, 0.4498], ["O", 0.8835, 0.8712, 0.2226], ["O", 0.5978, 0.9665, 0.8166], ["O", 0.6941, 0.4439, 0.5139], ["O", 0.9169, 0.4718, 0.9831], ["O", 0.4761, 0.7647, 0.4178], ["Ti", 0.2271, 0.06, 0.8215], ["O", 0.0586, 0.2654, 0.0748], ["O", 0.6898, 0.5822, 0.1254], ["O", 0.0506, 0.3542, 0.3231], ["O", 0.3997, 0.0716, 0.8585], ["O", 0.2503, 0.2094, 0.906], ["O", 0.106, 0.6335, 0.9469], ["Ti", 0.0981, 0.2607, 0.9254], ["O", 0.9936, 0.5842, 0.1887], ["Ti", 0.9066, 0.2373, 0.5869], ["Ti", 0.7385, 0.9025, 0.7686], ["O", 0.7365, 0.4005, 0.2827], ["O", 0.7791, 0.9541, 0.9242], ["O", 0.3591, 0.5035, 0.3003], ["Ti", 0.8532, 0.0251, 0.2148], ["Ti", 0.2524, 0.0449, 0.3974], ["Ti", 0.3448, 0.1297, 0.1613], ["Ti", 0.3164, 0.4418, 0.1707], ["O", 0.2788, 0.8791, 0.3292], ["Ti", 0.4496, 0.4921, 0.9393], ["O", 0.6088, 0.2054, 0.3094], ["O", 0.9191, 0.402, 0.5629], ["La", 0.6597, 0.1249, 0.9709], ["Ti", 0.809, 0.4081, 0.4244], ["Ti", 0.1446, 0.669, 0.6022], ["O", 0.5787, 0.5703, 0.3673], ["O", 0.8429, 0.1712, 0.9095], ["O", 0.7296, 0.3245, 0.0298], ["O", 0.1844, 0.1081, 0.2541], ["La", 0.4385, 0.9066, 0.9775], ["O", 0.7873, 0.2171, 0.6741], ["O", 0.5423, 0.881, 0.1856], ["O", 0.5257, 0.4054, 0.1743], ["Ti", 0.0756, 0.2229, 0.2263], ["O", 0.1129, 0.3032, 0.6183], ["La", 0.6193, 0.6528, 0.5318], ["O", 0.2446, 0.7296, 0.513], ["O", 0.0882, 0.5537, 0.4849], ["La", 0.5021, 0.0315, 0.6513], ["O", 0.1554, 0.4285, 0.9302], ["O", 0.9819, 0.1067, 0.5718], ["O", 0.7394, 0.7501, 0.7714], ["Ti", 0.2617, 0.2592, 0.5946], ["Ti", 0.176, 0.5458, 0.8274], ["Ti", 0.9645, 0.8508, 0.0699], ["La", 0.5163, 0.3821, 0.3813], ["O", 0.3804, 0.547, 0.0683], ["O", 0.8066, 0.0367, 0.3747], ["O", 0.7261, 0.7704, 0.4064], ["O", 0.9004, 0.5333, 0.3734], ["Ti", 0.3859, 0.7179, 0.7407], ["O", 0.3608, 0.3797, 0.5299], ["O", 0.2831, 0.9994, 0.0873], ["Ti", 0.1198, 0.8412, 0.7989], ["Ti", 0.2398, 0.8724, 0.1755], ["O", 0.3704, 0.993, 0.4949], ["O", 0.1625, 0.4782, 0.1683], ["O", 0.9483, 0.1517, 0.2471], ["O", 0.7074, 0.0511, 0.1622], ["Ti", 0.0488, 0.506, 0.3203], ["La", 0.4829, 0.6691, 0.2294], ["O", 0.219, 0.7096, 0.7585], ["O", 0.3397, 0.7779, 0.1162], ["O", 0.6878, 0.9282, 0.6068], ["O", 0.4507, 0.3323, 0.9467], ["O", 0.6055, 0.0022, 0.4015], ["Ti", 0.3911, 0.4668, 0.6582], ["O", 0.2952, 0.1306, 0.6858], ["La", 0.7675, 0.6168, 0.9144], ["O", 0.1331, 0.9737, 0.4717], ["Ti", 0.0231, 0.9571, 0.5794], ["O", 0.4909, 0.0968, 0.096], ["O", 0.4641, 0.7476, 0.8621], ["Ti", 0.6712, 0.4242, 0.1411], ["O", 0.5611, 0.2121, 0.7788], ["O", 0.869, 0.7292, 0.0461], ["O", 0.3508, 0.5439, 0.8219], ["O", 0.8877, 0.9757, 0.7428], ["O", 0.4431, 0.6173, 0.6287], ["Ti", 0.6808, 0.147, 0.4231], ["O", 0.0984, 0.8185, 0.1399], ["O", 0.9882, 0.3137, 0.8293], ["Ti", 0.3594, 0.8354, 0.4765], ["O", 0.9053, 0.8815, 0.5107], ["Ti", 0.7601, 0.9089, 0.4649], ["O", 0.2558, 0.1892, 0.4589], ["O", 0.542, 0.4236, 0.6811], ["O", 0.0113, 0.8693, 0.9074], ["O", 0.4108, 0.84, 0.6436], ["O", 0.2492, 0.9077, 0.8719], ["Ti", 0.559, 0.0196, 0.2412], ["Ti", 0.6461, 0.3049, 0.6868], ["Ti", 0.9169, 0.0268, 0.8888], ["Ti", 0.0597, 0.4518, 0.6108], ["O", 0.7513, 0.3934, 0.8015], ["La", 0.8187, 0.6777, 0.2443], ["O", 0.2197, 0.518, 0.6562], ["O", 0.3334, 0.3344, 0.7365], ["O", 0.936, 0.0091, 0.0668], ["O", 0.3105, 0.2828, 0.1693], ["O", 0.1289, 0.974, 0.7141], ["O", 0.5879, 0.5388, 0.9271], ["Ti", 0.3976, 0.2354, 0.8405], ["Ti", 0.8466, 0.3371, 0.9055], ["O", 0.0361, 0.5464, 0.7345], ["O", 0.0759, 0.1029, 0.8813], ["Ti", 0.0554, 0.5252, 0.0452], ["O", 0.4035, 0.0759, 0.292], ["O", 0.5976, 0.2129, 0.5488]]}, "structure_after_r2scan": {"lattice_angstrom": [[11.79, 0.065, 0.038], [0.065, 12.003, -0.296], [0.038, -0.296, 11.161]], "sites_fractional": [["O", 0.0537, 0.782, 0.6402], ["O", 0.8128, 0.2528, 0.4805], ["O", 0.8839, 0.8769, 0.2195], ["O", 0.6004, 0.972, 0.8151], ["O", 0.6747, 0.426, 0.5492], ["O", 0.9171, 0.4559, 0.9774], ["O", 0.4644, 0.7664, 0.3815], ["Ti", 0.2333, 0.0592, 0.8151], ["O", 0.0539, 0.2688, 0.0648], ["O", 0.7231, 0.5679, 0.1314], ["O", 0.0399, 0.3456, 0.333], ["O", 0.3972, 0.0718, 0.8568], ["O", 0.2449, 0.205, 0.9147], ["O", 0.1124, 0.6167, 0.9659], ["Ti", 0.0935, 0.2555, 0.9104], ["O", 0.9951, 0.5733, 0.1928], ["Ti", 0.9029, 0.2529, 0.6361], ["Ti", 0.7415, 0.9005, 0.7689], ["O", 0.7343, 0.3833, 0.3033], ["O", 0.7825, 0.9591, 0.925], ["O", 0.3647, 0.5027, 0.2978], ["Ti", 0.8536, 0.0273, 0.2097], ["Ti", 0.2422, 0.0459, 0.3991], ["Ti", 0.3449, 0.1254, 0.1646], ["Ti", 0.3118, 0.4293, 0.1705], ["O", 0.2612, 0.8839, 0.3246], ["Ti", 0.46, 0.4836, 0.9277], ["O", 0.6033, 0.2043, 0.3063], ["O", 0.919, 0.4063, 0.5814], ["La", 0.6604, 0.1277, 0.9626], ["Ti", 0.7993, 0.4043, 0.4537], ["Ti", 0.1458, 0.6661, 0.5993], ["O", 0.5893, 0.5747, 0.3699], ["O", 0.8547, 0.1677, 0.9191], ["O", 0.7288, 0.3203, 0.0213], ["O", 0.1828, 0.1212, 0.2479], ["La", 0.4467, 0.9087, 0.9709], ["O", 0.7711, 0.2388, 0.7202], ["O", 0.5481, 0.8903, 0.1691], ["O", 0.547, 0.4244, 0.1704], ["Ti", 0.0672, 0.223, 0.2231], ["O", 0.1239, 0.3096, 0.6118], ["La", 0.599, 0.6966, 0.5244], ["O", 0.2519, 0.7236, 0.5119], ["O", 0.0884, 0.549, 0.4819], ["La", 0.5067, 0.0339, 0.6398], ["O", 0.1467, 0.4172, 0.9108], ["O", 0.9638, 0.122, 0.598], ["O", 0.7337, 0.7528, 0.7708], ["Ti", 0.2704, 0.262, 0.5959], ["Ti", 0.1818, 0.5447, 0.8334], ["Ti", 0.9687, 0.8447, 0.0646], ["La", 0.5203, 0.3892, 0.3789], ["O", 0.3675, 0.523, 0.0597], ["O", 0.8083, 0.049, 0.3757], ["O", 0.7195, 0.7875, 0.3902], ["O", 0.8882, 0.5249, 0.3843], ["Ti", 0.3837, 0.719, 0.7244], ["O", 0.3813, 0.37, 0.5385], ["O", 0.2868, 0.989, 0.0876], ["Ti", 0.1251, 0.8446, 0.7867], ["Ti", 0.244, 0.8611, 0.1614], ["O", 0.3512, 0.9839, 0.503], ["O", 0.1572, 0.4519, 0.1707], ["O", 0.9402, 0.157, 0.2401], ["O", 0.7108, 0.0519, 0.1565], ["Ti", 0.0322, 0.4935, 0.3274], ["La", 0.4932, 0.6392, 0.1992], ["O", 0.2177, 0.7095, 0.7575], ["O", 0.3505, 0.7701, 0.1057], ["O", 0.6881, 0.9221, 0.6032], ["O", 0.453, 0.3285, 0.9574], ["O", 0.6075, 0.0133, 0.4094], ["Ti", 0.3882, 0.4675, 0.6695], ["O", 0.297, 0.1363, 0.6847], ["La", 0.7618, 0.6128, 0.9105], ["O", 0.1119, 0.0039, 0.4659], ["Ti", 0.0073, 0.9749, 0.5857], ["O", 0.4922, 0.0943, 0.0924], ["O", 0.4675, 0.7511, 0.8433], ["Ti", 0.6934, 0.4202, 0.1502], ["O", 0.5488, 0.2121, 0.775], ["O", 0.8745, 0.7257, 0.0404], ["O", 0.3477, 0.5522, 0.8294], ["O", 0.8919, 0.9676, 0.7363], ["O", 0.4489, 0.6028, 0.6251], ["Ti", 0.6823, 0.1562, 0.4227], ["O", 0.1006, 0.8095, 0.1319], ["O", 0.9756, 0.3007, 0.7956], ["Ti", 0.3504, 0.832, 0.458], ["O", 0.9054, 0.8907, 0.5011], ["Ti", 0.7606, 0.9203, 0.4556], ["O", 0.2713, 0.1888, 0.454], ["O", 0.5262, 0.4297, 0.7503], ["O", 0.0174, 0.8653, 0.8998], ["O", 0.4349, 0.8241, 0.6191], ["O", 0.2566, 0.9096, 0.8574], ["Ti", 0.5588, 0.0231, 0.2352], ["Ti", 0.6336, 0.3208, 0.6895], ["Ti", 0.9209, 0.0301, 0.8953], ["Ti", 0.0656, 0.4511, 0.6108], ["O", 0.7474, 0.4271, 0.8101], ["La", 0.8333, 0.6841, 0.25], ["O", 0.2264, 0.5143, 0.6521], ["O", 0.3263, 0.338, 0.7496], ["O", 0.9497, 0.0043, 0.0642], ["O", 0.3386, 0.279, 0.1861], ["O", 0.1349, 0.9715, 0.6991], ["O", 0.571, 0.5726, 0.9654], ["Ti", 0.3959, 0.235, 0.8449], ["Ti", 0.8383, 0.338, 0.8927], ["O", 0.0448, 0.5548, 0.7346], ["O", 0.0755, 0.1027, 0.8683], ["Ti", 0.0561, 0.5034, 0.0469], ["O", 0.4021, 0.0664, 0.2928], ["O", 0.5966, 0.2175, 0.5547]]}, "run_times": ["r²SCAN and HSE06 on the channel's crystal in our DFT code (4 atoms): 11 s on 16 vCPUs (Intel Xeon).", "melt and quench of the insulator on the channel with PET-MAD, 10 runs (293 atoms): 932 to 1,775 s each on 16 vCPUs (AMD EPYC).", "r²SCAN relaxation of the stack in our DFT code, 10 runs (383 atoms): 616 to 1,020 s each on 16 vCPUs (AMD EPYC, Intel Xeon).", "melt, quench and vibrations of the glass with PET-MAD, on its energy's gradient, 6 runs (116 atoms): 4,289 to 5,906 s each on 4 vCPUs (AMD EPYC).", "r²SCAN relaxation of the glass in our DFT code, 6 runs (116 atoms): 348 to 1,208 s each on 16 vCPUs (AMD EPYC, Intel Xeon).", "levels of the glass in our DFT code, once with HSE06 and twice with dielectric-dependent PBE0, 6 runs (116 atoms): 371 to 544 s each on 16 vCPUs (AMD EPYC)."]}